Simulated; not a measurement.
{"step": "Ru(CH2CHCHCH2)(PhEt)* → Ru(PhEt)* + CH2CHCHCH2*", "covered_by": "PhEt*, 1 in the cell, or 0.6 a nm²", "abbreviations": {"PhEt": "ethylbenzene, C8H10"}, "face": "Ru(0001)", "about": "Part of a network of reactions for the thermal atomic layer deposition of Ru on itself. The slab was cut from the crystal at rev-vdW-DF2's lattice (a = 2.711, c = 4.276 Å), and is 6.4 Å thick, with its lowest 50% of atoms held. In rev-vdW-DF2's tests of this slab with Cl, CO and an adatom, a finer k-mesh than the energies' moved an energy of adsorption by up to 0.01 eV (0.5%), a wider cell (where the site was the same) by 0.01 eV (0.6%), and more held layers by 0.07 eV (3.3%), where the percentages are of those energies' mean size.", "method": "Plane-wave PAW DFT in our DFT code. rev-vdW-DF2 made the structures and vibrations, from starts that learned potentials proposed, and r²SCAN+rVV10, optB88-vdW and RPBE are single points on those structures. optB88-vdW is close kin to rev-vdW-DF2, so their agreement shows little. RPBE has no dispersion, so it binds large fragments too weakly, to the slab and to each other. A star marks what is adsorbed. Energies are electronic, with no zero-point energy unless they say so. PET-MAD ran with D3 dispersion. The slab is Ru100, with its lowest 50 atoms held, in a cell of 1.59 nm² by 25 Å, with a dipole correction. Its k-mesh is 2×2 shifted for structures and 3×3 shifted for energies, which are extrapolated from a Gaussian smearing of 0.2 eV. Each energy had a search for lower electronic states. rev-vdW-DF2's also tested for a magnet, and the other methods have spin only where it found one. In a bond or a structure the slab's atoms are marked (s) and the layer's (l), and z is from the slab's highest atom under the layer alone. Atoms count as bonded within 1.22 times the sum of their covalent radii plus 0.1 Å, and hollows of different stacking aren't told apart. Wavenumbers are with the slab held still, so by the reduced mass the stretch of a bond to one of its atoms is too low, by up to about half where that atom is much the lighter. The layer is held still too, so the stretch of a heavy atom's bond to one of its light atoms can be several times too low. The layer's copies are spectators, and whatever the equation names is added to them. Every structure has that same count, which stay whole on the slab but are arranged anew, and its energy is taken against the layer alone, as its own search arranged it, which needn't be the lowest way. What is added can squeeze the spectators into the rest of a small cell, which can cost more than on a wide face at this coverage. Only a metal atom that is added, bare or in a complex, may bond to spectators, and not if one of its ligands is their like. Any other bond to one counts as another species, and so as another step. Whether such a layer would form, or last at a process's temperature, isn't tested here. Each reactant and product is at its lowest found, in a cell of its own with the whole layer. But Ru(CH2CHCHCH2)(PhEt)* was sought by landing the free molecule, so a lower form may lie behind a barrier. A path may pass through such a form, and the values still count from the given one.", "the_layer_alone_in_rev-vdW-DF2": {"copies_by_their_bonds": {"C to 1 Ru (×5)": 1}}, "search": "The learned potential PET-MAD began 64 scans, tried tops in 256 further arrangements of the spectators, and refined the lowest. Another search began from a low pose of Ru(CH2CHCHCH2)(PhEt)* that DFT had relaxed. DFT tried only the lowest few paths, and a lower one may exist. Moves between sites, of the spectators too, are taken to be faster than the step.", "known_errors": ["Against 15 barriers of small molecules on Ru, Rh, Ir and NiAl, derived from measurements (three are those of functionals that match molecular beams, one of them RPBE), the mean absolute error was 0.41 eV (46% of the mean size) in rev-vdW-DF2, 0.50 (55%) in r²SCAN+rVV10, 0.35 (39%) in optB88-vdW and 0.16 (18%) in RPBE. On average rev-vdW-DF2 put the 7 from the gas 0.56 eV (77%) too low, the 5 splittings on the surface 0.29 eV (31%) too low and the 3 recombinations 0.28 eV (22%) too high. In rev-vdW-DF2, 29 differences between them of over 0.2 eV (0.87 on average) were 58% off, and 86% had the right sign. So rev-vdW-DF2 missed our pass mark (0.2 eV and 25%, with differences under 50% off and 85% right in sign). RPBE met it. Trends between faces are barely tested. No measured case had a halogen, a precursor or a large ligand, or was on Mo or a silicide.", "In all 26 whole reactions that were checked against tabulated enthalpies (of metal halides, carbonyls and RuO₄), all four methods put the way from the gaseous precursor to the film too far uphill, by a mean 1.6 to 1.9 eV a molecule (47% to 57% of the mean size). Their spread doesn't show this error, and how it's shared among the steps is unknown.", "That check is of clean faces. Among spectators only two values were checked, water's binding among O on Ru and CO's barrier to burning among O on Rh (with 0.44 of a layer, against the measured 0.5), and the mean absolute error was 0.18 eV (20% of the mean size) in rev-vdW-DF2, 0.33 (37%) in r²SCAN+rVV10, 0.18 (21%) in optB88-vdW and 0.27 (30%) in RPBE. These are too few for a pass.", "A lower arrangement may exist. A fragment that is no step's reactant has seldom had such a start.", "Of 161 random states and tops on covered faces, a search twice as long from another seed found one lower by over 0.1 eV for 29 (18%), by 1.12 eV at most, and only a higher one for 25. It found one for 1 of the 2 that had none.", "In 14 random cases with no spin in the narrower cells, VASP's r²SCAN+rVV10 gave the saddles' heights over their two ends within 0.008 eV of this program's on average (1.0% of their mean size), and 0.04 eV at worst."], "outcome": "The top is a saddle that was converged on DFT's forces, with a negative curvature along its mode. DFT relaxations from its two sides gave the structures before and after it. Those could stop at 0.05 eV/Å, so either may be a shelf and no true minimum. It's the highest point of a path of several stages, not all of which DFT followed.", "top_above_the_reactants_eV": {"covered": {"rev-vdW-DF2": 0.82, "r²SCAN+rVV10": 0.77, "optB88-vdW": 0.81, "RPBE": 1.06, "range": "0.29 eV, 34% of their mean size (0.05 eV without RPBE)"}, "clean": {"rev-vdW-DF2": 0.65, "r²SCAN+rVV10": 0.56, "optB88-vdW": 0.75, "RPBE": 1.2}}, "top_above_the_free_molecule_eV": {"covered": {"rev-vdW-DF2": -2.27, "r²SCAN+rVV10": -2.75, "optB88-vdW": -2.29, "RPBE": 0.76, "range": "3.51 eV, 174% of their mean size (0.48 eV without RPBE)", "signs": "differ, but only by RPBE's"}, "clean": {"rev-vdW-DF2": -2.87, "r²SCAN+rVV10": -3.45, "optB88-vdW": -2.66, "RPBE": 0.46}}, "rise_of_the_top_from_the_clean_face_eV": {"rev-vdW-DF2": 0.6, "r²SCAN+rVV10": 0.7, "optB88-vdW": 0.37, "RPBE": 0.3, "range": "0.40 eV, 81% of their mean size (0.33 eV without RPBE)", "signs": "agree"}, "entrance": "PET-MAD pressed the molecule through the layer onto the slab and lifted it off in several ways, and DFT relaxed only the highest point of the lowest one or two, with the height of its centre held and springs that keep its bonds from stretching far, which can raise it. A point whose layer then moved by over 0.8 Å is passed over, so the easiest way in may be lower. It lay 6.4 Å from the slab, and at -0.11 eV against the free molecule in rev-vdW-DF2. So no clear barrier over the gas was seen, but the potential may hide one further in. The layer moved by up to 0.3 Å in that relaxation, so a point further in may lie higher.", "rates": {"about": "By transition-state theory, at kT/h over the highest in free energy of the top and the two sides, with no tunnelling, diffusion or count of equivalent paths. Where two fragments meet, a constant is per site, and is to be multiplied by both coverages. The adsorbate's atoms vibrate harmonically on a rigid slab, with imaginary modes and those under 50 cm⁻¹ raised to that, which understates the entropy of what is loosely bound. They leave out the layer's own vibrations and the entropy of its arrangements. The products apart have no energy here, so no rise to them is counted.", "°C": [200, 300, 400], "forward": {"rev-vdW-DF2_zero_point_change_to_the_top_eV": -0.08, "rev-vdW-DF2_prefactor_over_the_top_at_300_°C_per_s": "6.0e+12", "log10_rate_constant_per_s": {"rev-vdW-DF2": [4.8, 6.2, 7.3], "r²SCAN+rVV10": [5.4, 6.7, 7.7], "optB88-vdW": [4.9, 6.4, 7.4], "RPBE": [2.3, 4.2, 5.5], "range": [3.1, 2.5, 2.2], "range_without_RPBE": [0.6, 0.5, 0.4]}}, "from_the_gas": {"about": "Of an ideal gas that is trapped at every collision, and then either leaves or takes this step, on 15 sites a nm². It assumes a free way to where the path begins, which may be a ready hole in the layer, so the real chance may be orders of magnitude lower.", "collisions_per_site_and_s_at_10_Pa": [5000.0, 4500.0, 4200.0], "log10_chance_per_collision_if_the_way_in_is_free": {"rev-vdW-DF2": [0.0, 0.0, 0.0], "r²SCAN+rVV10": [0.0, 0.0, 0.0], "optB88-vdW": [0.0, 0.0, 0.0], "RPBE": [-11.9, -10.6, -9.7], "range": [11.9, 10.6, 9.7], "range_without_RPBE": [0.0, 0.0, 0.0]}}}, "in_rev-vdW-DF2": {"apart": {"Ru(CH2CHCHCH2)(PhEt)*": "Ru to 3 Ru; C to 1 Ru (×6)"}, "along_the_path": {"before": {"eV_against_the_top_on_the_structures_mesh": -0.55, "parting_Ru1–C5_Å": 2.23, "bonded": "Ru to 4 Ru; C to 2 Ru (×3); H to 1 Ru; C to 1 Ru (×2)"}, "top": {"eV_against_the_top_on_the_structures_mesh": 0.0, "parting_Ru1–C5_Å": 3.0, "bonded": "Ru to 3 Ru; C to 1 Ru (×4); C to 3 Ru; H to 1 Ru"}, "after": {"eV_against_the_top_on_the_structures_mesh": -0.84, "parting_Ru1–C5_Å": 3.51, "bonded": "Ru to 3 Ru; C to 1 Ru (×6); C to 2 Ru"}}, "at_the_top": {"bonds_to_the_slab_Å": {"Ru1–Ru(s)": [2.27, 2.51, 2.55], "C7–Ru(s)": [2.19], "C9–Ru(s)": [2.21, 2.35, 2.51], "H10–Ru(s)": [1.97], "C24–Ru(s)": [2.24], "C26–Ru(s)": [2.41], "C28–Ru(s)": [2.3]}, "own_bonds_Å": {"C2–C5": 1.35, "C5–C7": 1.46, "C7–C9": 1.47, "C9–H10": 1.15, "C12–C16": 1.52, "C16–C19": 1.5, "Ru1–C20": 2.21, "C19–C20": 1.42, "Ru1–C22": 2.21, "C20–C22": 1.45, "C22–C24": 1.47, "C24–C26": 1.44, "C19–C28": 1.44, "C26–C28": 1.45}, "bader_charge_e": -0.65, "bader_charges_e": {"Ru1": 0.16, "C2": -0.07, "C5": -0.03, "C7": -0.1, "C9": -0.27, "C12": 0.02, "C16": 0.03, "C19": -0.01, "C20": -0.13, "C22": -0.1, "C24": -0.1, "C26": -0.13, "C28": -0.12}, "work_function_eV": {"the_layer_alone": 4.48, "with_it": 3.73}, "wavenumbers_cm-1": "70i 54 72 75 80 91 102 121 134 139 154 182 199 203 251 258 299 304 305 341 393 393 428 457 510 551 565 607 619 669 690 708 726 741 777 804 827 830 866 881 894 933 952 966 994 1001 1038 1043 1056 1078 1094 1112 1138 1147 1232 1241 1267 1286 1288 1309 1333 1362 1364 1368 1385 1388 1397 1437 1446 1453 1567 2400 2766 2797 2839 2895 2919 2941 2986 3001 3005 3008 3011 3019 3036 3044 3113", "to_the_nearest_spectators_Å": ["H25–H(l) 2.24"], "structure_Å": "Ru1 0.00 0.00 1.70; C2 -3.06 -0.05 3.26; H3 -2.73 -0.79 3.98; H4 -3.95 -0.29 2.67; C5 -2.41 1.12 3.09; H6 -1.52 1.31 3.71; C7 -2.76 2.23 2.19; H8 -2.11 3.11 2.35; C9 -4.10 2.58 1.73; H10 -4.31 3.70 1.89; H11 -4.95 2.02 2.17; C12 1.35 -3.02 3.91; H13 0.53 -2.94 3.18; H14 1.53 -4.09 4.08; H15 1.03 -2.58 4.86; C16 2.62 -2.37 3.36; H17 3.45 -2.47 4.08; H18 2.96 -2.94 2.46; C19 2.53 -0.92 2.96; C20 1.44 -0.11 3.37; H21 0.79 -0.48 4.17; C22 1.33 1.26 2.92; H23 0.72 1.95 3.52; C24 2.49 1.88 2.26; H25 2.66 2.94 2.47; C26 3.66 1.08 2.01; H27 4.64 1.60 2.08; C28 3.65 -0.34 2.27; H29 4.61 -0.84 2.43; Ru(s) -1.71 -0.66 -0.01; Ru(s) 1.25 -0.71 -0.06; Ru(s) -0.21 1.87 -0.01; Ru(s) -2.92 1.76 0.06; Ru(s) -5.65 1.72 -0.04; Ru(s) -4.29 4.12 -0.03; Ru(s) 2.51 1.78 0.01; Ru(s) 3.83 -0.62 0.00; H(l) 3.82 4.85 2.61"}}, "doubts": ["Some of these results are doubtful; see the notes after them."], "notes_on_the_results": {"doubts": ["Ru(CH2CHCHCH2)(PhEt)* is 0.33 eV higher in rev-vdW-DF2 in the lowest pose found with no bond past the usual limit.", "Ru(CH2CHCHCH2)(PhEt)* on the clean face is 0.16 eV higher in rev-vdW-DF2 in the lowest pose found with no bond past the usual limit."]}, "run_times": ["a search for a fragment's layers with the learned potential PET-MAD (208 atoms): 3,954 s on 16 vCPUs (AMD EPYC).", "anneals by molecular dynamics, and relaxations with a learned potential, and not DFT (118 atoms): 92 s on one shared H100.", "relaxations with a learned potential, and not DFT (118 atoms): 2 s on one shared H100.", "rev-vdW-DF2 relaxation of a slab in our DFT code, 5 runs (118 atoms): 200 to 298 s each on 16 vCPUs (AMD EPYC).", "rev-vdW-DF2 single point on a slab in our DFT code, with a search for lower electronic states, 3 runs (118 to 147 atoms): 70 to 1,257 s each on 16 vCPUs (AMD EPYC, Intel Xeon).", "a search for a fragment's poses with the learned potential PET-MAD (129 atoms): 1,349 s on 16 vCPUs (AMD EPYC).", "a search for a step's saddles with the learned potential PET-MAD, 4 runs (129 to 147 atoms): 3,543 to 12,178 s each on 16 vCPUs (AMD EPYC, Intel Xeon).", "a search for a fragment's poses among spectators with the learned potential PET-MAD (147 atoms): 1,847 s on 16 vCPUs (AMD EPYC).", "rev-vdW-DF2 search for a saddle and its ends in our DFT code, with the learned potential PET-MAD choosing the steps, 3 runs (147 atoms): 2,493 to 6,075 s each on 16 vCPUs (Intel Xeon).", "r²SCAN+rVV10 single point on a slab in our DFT code, with a search for lower electronic states, 2 runs (118 to 147 atoms): 305 to 458 s each on 16 vCPUs (AMD EPYC).", "optB88-vdW single point on a slab in our DFT code, with a search for lower electronic states, 2 runs (118 to 147 atoms): 98 to 111 s each on 16 vCPUs (AMD EPYC).", "RPBE single point on a slab in our DFT code, with a search for lower electronic states, 2 runs (118 to 147 atoms): 70 to 201 s each on 16 vCPUs (AMD EPYC, Intel Xeon).", "rev-vdW-DF2 force constants of an adsorbate by finite differences in our DFT code, 5 runs (147 atoms): 1,007 to 5,032 s each on 16 vCPUs (AMD EPYC, Intel Xeon)."]}